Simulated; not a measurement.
{"formula": "Ir2Zn", "space_group": "Cm", "property": "relaxed structure and formation energy", "method": {"name": "r²SCAN", "program": "dft", "known_error": "On alloys and other crystals with few anions or none in our tests, it missed measured formation enthalpies by 0.05 eV per atom and volumes by 1.5% on average. Its competing phases and elements may have used any of our builds. Put on one zero, their energies agreed within 0.13 meV per atom in nine of ten, but about one magnetic run in fifty ended in another state."}, "notes": ["A learned potential took the relaxation's first steps, and DFT finished it. No distortion of lower symmetry was looked for, except any that an order of spins or orbitals brings, so the crystal may be unstable against one.", "The values with spin–orbit coupling rest on a further run, with no atom moved. All the others leave it out.", "The hull is built from a list of measured and predicted phases of these elements, in the same method. Most of those were relaxed by a learned potential and then loosely by DFT, which in a few left the potential's cell as it was.", "In our tests the cohesive energies of 22 transition metals missed by 0.4 eV per atom on average, and a compound carries its elements' errors in proportion.", "The states at the Fermi level are averaged over about 0.1 eV.", "A label such as Ir1 counts that element's sites, in the structure's order.", "The formation energy is relative to fcc Ir and hcp Zn."], "caution": "Some of these results are doubtful; see the notes after them.", "structure": {"cell": {"a": 9.828, "b": 2.738, "c": 6.405, "beta": 103.19}, "sites": [["Ir", "2a", 0, 0, 0], ["Ir", "2a", 0.0654, 0, 0.6182], ["Ir", "2a", 0.3406, 0, 0.6655], ["Ir", "2a", 0.6694, 0, 0.3292], ["Zn", "2a", 0.3942, 0, 0.2826], ["Zn", "2a", 0.7242, 0, 0.9434]], "relaxed_in": "r²SCAN", "before_relaxation": {"source": "a calculated one from the Alexandria database", "space_group": "Cm", "cell": {"a": 9.929, "b": 2.764, "c": 6.462, "beta": 103.19}, "sites": [["Ir", "2a", 0, 0, 0], ["Ir", "2a", 0.0636, 0, 0.6178], ["Ir", "2a", 0.3395, 0, 0.6656], ["Ir", "2a", 0.6678, 0, 0.3298], ["Zn", "2a", 0.3929, 0, 0.2823], ["Zn", "2a", 0.7236, 0, 0.943]]}}, "values": {"formation_energy_eV_per_atom": -0.123, "energy_above_hull_meV_per_atom": 38, "cohesive_energy_eV_per_atom": 5.36, "band_gap_eV": 0.0, "states_at_fermi_level_per_eV_per_atom": 0.67, "unenhanced_sommerfeld_coefficient_mJ_per_K2_per_mol_of_atoms": 1.58, "density_g_per_cm3": 17.8, "volume_Å3_per_atom": 13.98, "magnetic_order": "none", "formation_energy_with_spin_orbit_eV_per_atom": -0.125, "band_gap_with_spin_orbit_eV": 0.0, "states_at_fermi_level_with_spin_orbit_per_eV_per_atom": 0.66, "dimensions_of_bonding": 3, "is_polar": true, "nearest_neighbours_Å": {"Ir–Zn": 2.62, "Ir–Ir": 2.65}, "neighbours": {"Ir1": "5 Zn (1 at 2.65, 2 at 2.66 and 2 at 2.69 Å) and 7 Ir (1 at 2.67, 2 at 2.72 and 4 at 2.74 Å) [anticuboctahedron]", "Ir2": "8 Ir at 2.65 to 2.74 Å and 4 Zn (2 at 2.68 and 2 at 2.77 Å) [anticuboctahedron]", "Ir3": "3 Zn (1 at 2.62 and 2 at 2.70 Å) and 9 Ir at 2.65 to 2.77 Å [anticuboctahedron]", "Ir4": "4 Zn (2 at 2.65 and 2 at 2.67 Å) and 8 Ir (2 at 2.69, 4 at 2.74 and 2 at 2.77 Å) [anticuboctahedron]", "Zn1": "8 Ir at 2.62 to 2.77 Å and 4 Zn (2 at 2.74 and 2 at 2.78 Å) [anticuboctahedron]", "Zn2": "8 Ir at 2.65 to 2.70 Å and 4 Zn (2 at 2.74 and 2 at 2.78 Å) [anticuboctahedron]"}, "lowest_mixture_of_other_formulas": [{"formula": "Ir3Zn", "space_group": "Imm2", "share_of_atoms": 0.667, "formation_energy_eV_per_atom": -0.122, "structure_is_from": "OQMD"}, {"formula": "IrZn", "space_group": "C2/m", "share_of_atoms": 0.333, "formation_energy_eV_per_atom": -0.24, "structure_is_from": "OQMD"}], "energy_above_that_mixture_meV_per_atom": 38}, "notes_on_the_results": {"notes": ["Learned potentials relaxed some other structures of this formula and put them higher, and DFT didn't calculate them, so one may still be lower.", "The relaxed crystal is itself among the listed phases, one from Alexandria.", "No lower state came from starting with parallel or opposed spins."]}, "run_times": {"relaxation_and_ground_state": ["The learned potential PET-MAD, first guess at the structure, which DFT may not use (6 atoms): 9 s on 4 vCPUs (AMD EPYC).", "r²SCAN single point, 11 runs (6 atoms): from 13 s (432 k-points, light settings) to 37 s (1,152 k-points) on 4 vCPUs (AMD EPYC), summing to 4.5 min.", "r²SCAN relaxation, 2 runs (6 atoms): 12 s (480 k-points, 5 steps) and 16 s (1,152 k-points, 4 steps) on 16 vCPUs (AMD EPYC).", "r²SCAN single point with band energies (6 atoms, 540 k-points, bands at 726 k-points): 15 s on 16 vCPUs (AMD EPYC).", "r²SCAN single point with density of states (6 atoms, 240 k-points, 1,920-point k-mesh for the density of states): 12 s on 16 vCPUs (AMD EPYC).", "r²SCAN+SOC single point with density of states (6 atoms, 240 k-points, 1,920-point k-mesh for the density of states): 34 s on 16 vCPUs (AMD EPYC).", "Together these used 42 vCPU-minutes."]}}